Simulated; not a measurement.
{"step": "Mo(cyclo[CCHCHCHCHCH])(C6H6)* → Mo(C6H6)* + cyclo[CCHCHCHCHCH]*", "abbreviations": {"C6H6": "benzene, C6H6"}, "face": "tetragonal MoSi₂(110)", "about": "Part of a network of reactions for the thermal atomic layer deposition of MoSi2 on itself. The slab was cut from the crystal at rev-vdW-DF2's lattice (a = 3.215, c = 7.867 Å), and is 6.8 Å thick, with its lowest 50% of atoms held and Mo and Si outermost. In rev-vdW-DF2 its surface energy is 8% above that of the lowest face that was tried, (112), at chemical potentials midway between those of the film's equilibria with its two neighbouring solids. In rev-vdW-DF2's tests of this slab with Cl, CO and an adatom, a finer k-mesh than the energies' moved an energy of adsorption by up to 0.005 eV (0.2%), a wider cell (where the site was the same) by 0.007 eV (0.3%), and more held layers by 0.04 eV (2.1%), where the percentages are of those energies' mean size. The film is taken to be this form of the crystal, though it may grow in another, or be amorphous.", "method": "Plane-wave PAW DFT in our DFT code. rev-vdW-DF2 made the structures and vibrations, from starts that learned potentials proposed, and r²SCAN+rVV10, optB88-vdW and RPBE are single points on those structures. optB88-vdW is close kin to rev-vdW-DF2, so their agreement shows little, and RPBE has no dispersion, so it binds large fragments too weakly. A star marks what is adsorbed. Each fragment is alone in its cell on a clean face, where a film that grows is crowded and rough. Energies are electronic, with no zero-point energy unless they say so. The slab is Mo36Si72, with its lowest 54 atoms held, in a cell of 1.61 nm² by 25 Å, with a dipole correction. Its k-mesh is 2×2 shifted for structures and 3×3 shifted for energies, which are extrapolated from a Gaussian smearing of 0.2 eV. Each energy had a search for lower electronic states. rev-vdW-DF2's also tested for a magnet, and the other methods have spin only where it found one. Wavenumbers are with the slab held still, so by the reduced mass the stretch of a bond to one of its atoms is too low, by up to about half where that atom is much the lighter. Reactants and products are each at their lowest found, and apart, from runs that aren't among those timed here. Atoms count as bonded within 1.22 times the sum of their covalent radii plus 0.1 Å, and hollows of different stacking aren't told apart.", "search": "The learned potential PET-MAD began 32 scans, and refined the lowest, which it also tried at 24 other places. Another learned potential climbed from 32 copies of the lowest tops. DFT tried 3 of the lowest paths, and a lower one may exist. Moves between sites and conformers are taken to be faster than the step. One calculator jumped between all these structures, which is the likely cause of any warning on its trajectory's energy.", "known_errors": ["Against 15 barriers of small molecules on Ru, Rh, Ir and NiAl, derived from measurements (three are those of functionals that match molecular beams, one of them RPBE), the mean absolute error was 0.41 eV (46% of the mean size) in rev-vdW-DF2, 0.50 (55%) in r²SCAN+rVV10, 0.35 (39%) in optB88-vdW and 0.16 (18%) in RPBE. On average rev-vdW-DF2 put the 7 from the gas 0.56 eV (77%) too low, the 5 splittings on the surface 0.29 eV (31%) too low and the 3 recombinations 0.28 eV (22%) too high. In rev-vdW-DF2, 29 differences between them of over 0.2 eV (0.87 on average) were 58% off, and 86% had the right sign. So rev-vdW-DF2 missed our pass mark (0.2 eV and 25%, with differences under 50% off and 85% right in sign). RPBE met it. Trends between faces are barely tested. No measured case had a halogen, a precursor or a large ligand, or was on Mo or a silicide.", "In all 26 whole reactions that were checked against tabulated enthalpies (of metal halides, carbonyls and RuO₄), all four methods put the way from the gaseous precursor to the film too far uphill, by a mean 1.6 to 1.9 eV a molecule (47% to 57% of the mean size). Their spread doesn't show this error, and how it's shared among the steps is unknown.", "A random 162 steps were searched again on PET-MAD alone, about three times as hard and from another seed. In rev-vdW-DF2 its top was over 0.1 eV lower (about 14% of a typical barrier) in 24, and that much higher in 11. Only 10 of the lower ones were converged saddles that lead to the products, and those were at most 0.5 eV lower.", "As a test of the program alone, VASP made r²SCAN+rVV10 single points on the same structures for 1099 steps of smaller fragments without spin. Its barriers differed from our DFT code's by a mean 0.004 eV (0.6% of their mean size), and by at most 0.03."], "outcome": "The top is a saddle that was converged on DFT's forces, with a negative curvature along its mode. DFT relaxations from its two sides gave the structures before and after it. Those could stop at 0.05 eV/Å, so either may be a shelf and no true minimum.", "top_above_the_reactants_eV": {"rev-vdW-DF2": 0.77, "r²SCAN+rVV10": 0.81, "optB88-vdW": 0.73, "RPBE": 0.69, "range": "0.12 eV, 16% of their mean size (0.08 eV without RPBE)"}, "reaction_energy_eV": {"rev-vdW-DF2": 0.03, "r²SCAN+rVV10": -0.02, "optB88-vdW": 0.16, "RPBE": 0.25, "range": "0.27 eV, 235% of their mean size (0.18 eV without RPBE)", "signs": "too near zero to tell"}, "rates": {"about": "By transition-state theory, at kT/h over the highest in free energy of the top and the two sides, with no tunnelling, diffusion or count of equivalent paths. Where two fragments meet, a constant is per site, and is to be multiplied by both coverages. The adsorbate's atoms vibrate harmonically on a rigid slab, with imaginary modes and those under 50 cm⁻¹ raised to that, which understates the entropy of what is loosely bound.", "°C": [200, 300, 400], "forward": {"rev-vdW-DF2_zero_point_change_to_the_top_eV": -0.01, "rev-vdW-DF2_prefactor_over_the_top_at_300_°C_per_s": "7.7e+12", "log10_rate_constant_per_s": {"rev-vdW-DF2": [4.7, 6.1, 7.2], "r²SCAN+rVV10": [4.3, 5.8, 6.9], "optB88-vdW": [5.2, 6.6, 7.5], "RPBE": [5.6, 6.9, 7.8], "range": [1.3, 1.1, 0.9], "range_without_RPBE": [0.9, 0.8, 0.6]}}, "backward": {"rev-vdW-DF2_zero_point_change_to_the_top_eV": 0.06, "rev-vdW-DF2_prefactor_over_the_top_at_300_°C_per_s": "9.8e+12", "log10_rate_constant_per_s": {"rev-vdW-DF2": [4.4, 5.9, 7.0], "r²SCAN+rVV10": [3.5, 5.2, 6.3], "optB88-vdW": [6.3, 7.5, 8.3], "RPBE": [7.7, 8.6, 9.3], "range": [4.2, 3.4, 3.0], "range_without_RPBE": [2.8, 2.3, 2.0]}}}, "in_rev-vdW-DF2": {"apart": {"Mo(cyclo[CCHCHCHCHCH])(C6H6)*": "Mo to 2 Mo and 2 Si; C to 1 Mo (×2)", "Mo(C6H6)*": "Mo to 1 Mo and 3 Si", "cyclo[CCHCHCHCHCH]*": "C to 1 Mo and 1 Si (×2); C to 1 Mo; H to 1 Mo"}, "along_the_path": {"before": {"eV_against_the_top_on_the_structures_mesh": -0.7, "parting_Mo1–C14_Å": 2.32, "bonded": "Mo to 2 Mo and 2 Si; C to 1 Mo (×2); H to 1 Mo"}, "top": {"eV_against_the_top_on_the_structures_mesh": 0.0, "parting_Mo1–C14_Å": 2.99, "bonded": "Mo to 2 Mo and 2 Si; C to 1 Mo"}, "after": {"eV_against_the_top_on_the_structures_mesh": -0.24, "parting_Mo1–C14_Å": 3.85, "bonded": "Mo to 1 Mo and 3 Si; C to 1 Mo"}}, "at_the_top": {"bonds_to_the_slab_Å": {"Mo1–Si(s)": [2.41, 2.63], "Mo1–Mo(s)": [2.72, 3.41], "C14–Mo(s)": [2.25]}, "own_bonds_Å": {"Mo1–C2": 2.29, "Mo1–C4": 2.32, "C2–C4": 1.42, "Mo1–C6": 2.36, "C4–C6": 1.42, "Mo1–C8": 2.33, "C6–C8": 1.42, "Mo1–C10": 2.29, "C8–C10": 1.43, "Mo1–C12": 2.3, "C2–C12": 1.43, "C10–C12": 1.43, "C14–C15": 1.42, "C15–C17": 1.39, "C17–C19": 1.4, "C19–C21": 1.39, "C14–C23": 1.42, "C21–C23": 1.4}, "bader_charge_e": -0.19, "bader_charges_e": {"Mo1": 0.68, "C2": -0.12, "C4": -0.11, "C6": -0.09, "C8": -0.13, "C10": -0.13, "C12": -0.14, "C14": -0.34, "C15": -0.04, "C17": -0.04, "C19": -0.04, "C21": -0.04, "C23": -0.05}, "work_function_eV": {"clean": 4.45, "with_it": 3.96}, "d_band_centre_of_the_bonded_atoms_when_clean_eV": -0.11, "largest_move_of_a_slab_atom_Å": 0.25, "wavenumbers_cm-1": "97i 38 44 58 64 101 128 133 142 161 177 205 291 323 341 385 391 409 425 584 588 598 609 616 678 702 761 808 813 821 865 868 895 930 935 957 959 970 981 985 992 995 1037 1060 1107 1116 1124 1142 1180 1260 1300 1311 1371 1399 1404 1411 1433 1455 1462 1528 1543 2999 3040 3062 3069 3078 3085 3092 3098 3108 3109 3129", "structure_Å": "Mo1 0.00 0.00 1.95; C2 -0.80 -1.86 3.03; H3 -1.43 -2.65 2.62; C4 -1.39 -0.73 3.67; H5 -2.47 -0.63 3.71; C6 -0.55 0.27 4.23; H7 -1.00 1.15 4.69; C8 0.86 0.18 4.11; H9 1.48 1.00 4.47; C10 1.45 -0.94 3.46; H11 2.53 -1.00 3.34; C12 0.62 -1.98 2.95; H13 1.07 -2.89 2.53; C14 -1.61 2.51 2.25; C15 -2.78 2.34 3.04; H16 -3.64 1.80 2.62; C17 -2.91 2.86 4.32; H18 -3.85 2.73 4.87; C19 -1.84 3.55 4.91; H20 -1.94 3.97 5.92; C21 -0.65 3.69 4.20; H22 0.20 4.21 4.65; C23 -0.54 3.17 2.91; H24 0.41 3.32 2.39; Si(s) -1.93 -0.47 0.23; Si(s) 0.53 1.03 -0.16; Mo(s) -1.75 2.20 0.02; Mo(s) 0.45 -1.79 -0.05"}}, "notes": ["Whatever has over nine atoms other than H is in a wider cell than the rest. Each energy is taken against its own cell's clean slab."], "run_times": ["a search for a fragment's poses with the learned potential PET-MAD (132 atoms): 1,563 s on 16 vCPUs (AMD EPYC).", "a search for a step's saddles with the learned potential PET-MAD (132 atoms): 1,548 s on 16 vCPUs (Intel Xeon).", "rev-vdW-DF2 search for a saddle and its ends in our DFT code, with the learned potential PET-MAD choosing the steps, 2 runs (132 atoms): 1,084 to 1,336 s each on 16 vCPUs (AMD EPYC, Intel Xeon).", "rev-vdW-DF2 relaxation of a slab in our DFT code (108 atoms): 53 s on 16 vCPUs (Intel Xeon).", "rev-vdW-DF2 single point on a slab in our DFT code, with a search for lower electronic states, 3 runs (108 to 132 atoms): 39 to 999 s each on 16 vCPUs (AMD EPYC, Intel Xeon).", "r²SCAN+rVV10 single point on a slab in our DFT code, with a search for lower electronic states, 2 runs (108 to 132 atoms): 200 to 594 s each on 16 vCPUs (AMD EPYC, Intel Xeon).", "optB88-vdW single point on a slab in our DFT code, with a search for lower electronic states, 2 runs (108 to 132 atoms): 76 to 281 s each on 16 vCPUs (AMD EPYC, Intel Xeon).", "RPBE single point on a slab in our DFT code, with a search for lower electronic states, 2 runs (108 to 132 atoms): 95 s each on 16 vCPUs (Intel Xeon).", "searches for saddles and their ends with a learned potential, and not DFT (132 atoms): 26 s on one shared H100.", "rev-vdW-DF2 force constants of an adsorbate by finite differences in our DFT code, 4 runs (132 atoms): 854 to 1,119 s each on 16 vCPUs (AMD EPYC)."]}